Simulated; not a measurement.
{"formula": "CaCd2Cl6", "space_group": "R3", "property": "spin–orbit splittings at the band edges", "method": {"name": "r²SCAN with spin–orbit coupling", "program": "dft", "known_error": "In our tests on 11 semiconductors with no atom heavier than tellurium, r²SCAN's split-off energies were typically 5% under the measured ones (in Carrier and Wei, arXiv:cond-mat/0403409), while its gaps are usually too narrow, and its spin splittings have had only one test against measurement (Sakano et al., arXiv:1205.3005)."}, "notes": ["The bands, and so the gap, were made self-consistent with spin–orbit coupling, with no atom moved.", "Coordinates of k are in the reciprocal axes of the conventional cell.", "The remaining notes are on the crystal's structure and ground state.", "The gap of a halide in r²SCAN+rVV10 is typically 25 to 35% too narrow, by our tests."], "structure": {"cell": {"a": 6.656, "c": 18.138}, "sites": [["Ca", "3a", 0, 0, 0], ["Cd", "3a", 0, 0, 0.3113], ["Cd", "3a", 0, 0, 0.5012], ["Cl", "9b", 0.0051, 0.326, 0.9043], ["Cl", "9b", 0.0222, 0.6575, 0.0724]], "relaxed_in": "r²SCAN+rVV10", "starting_structure": "a calculated one from the Alexandria database"}, "values": {"r²SCAN_gap_without_the_coupling_eV": 4.28, "r²SCAN_gap_with_the_coupling_eV": 4.27, "valence_top_at": "near k = (0, 0, 0.37)", "conduction_bottom_at": "Γ", "valence_spin_splitting_meV": 21, "conduction_spin_splitting_meV": 0, "conduction_spin_splitting_coefficient_α_eV_Å": "under 0.05"}, "ground_state": {"method": "r²SCAN+rVV10", "program": "dft", "energy_above_hull_meV_per_atom": 43, "magnetic_order": "none"}, "notes_on_the_results": {"notes": ["Without the coupling, neither edge is a threefold level that lies clear of the other bands, so no split-off energy is given.", "Spins at the valence edge: the band's two branches lie 21 meV apart. The edge lies 0.130 Å⁻¹ from Γ, where time reversal makes them meet, and 12 meV higher than the band there. The mean of the two branches is higher at the edge too, and without the coupling the edge already lies 0.14 Å⁻¹ from Γ. So it has been moved by something besides the splitting, and no linear coefficient describes it. Close to Γ the band's branches part by 2αk, with α of 0.14 eV Å along [0 0 1] and next to nothing across it, which doesn't count as the edge's.", "Spins at the conduction edge: the band's two branches lie within 1 meV of each other. Near Γ they have no splitting that is linear in k, or one with a coefficient under 0.05 eV Å. The fit gives about 0.011, which is too small to be resolved here."]}, "run_times": {"this_property": ["r²SCAN single point, 2 runs (9 atoms): 13 s (50 k-points) and 18 s (196 k-points) on 4 vCPUs (Intel Xeon).", "r²SCAN single point with band energies, 3 runs (9 atoms, 50 k-points): from 10 s (bands at 7 k-points) to 28 s (bands at 64 k-points) on 4 vCPUs (Intel Xeon), summing to 53 s.", "r²SCAN+SOC single point with band energies (9 atoms, 50 k-points, with a search for the band edges over many further k-points): 23 s on 16 vCPUs (Intel Xeon).", "Together these used 12 vCPU-minutes."]}}